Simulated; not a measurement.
{"material": "amorphous Hf₅₉La₃₂Sr₉ oxynitride with 30% N", "nominal_atomic_percent": {"Hf": 23.4, "La": 12.69, "N": 18.1, "O": 42.24, "Sr": 3.57}, "how_its_cells_were_made": "The learned potential PET-MAD-S 1.6 cooled 6 melts of about 100 atoms (starting temperature 4400 to 4500 K) at 96 to 99 K/ps, with its pressure corrected to DFT's, to 45% of their starting temperature, and then to 300 K in a few ps. VASP, in r²SCAN+rVV10 without spin, then relaxed each glass's atoms and volume at 0 K. Springs kept the hot anions from pairing. So fast a quench leaves more disorder than a real glass has, and the composition may really crystallise or unmix.", "cell": "Number 3 of 6. One cell's values scatter about the glass's.", "atoms_in_the_cell": {"Hf": 22, "La": 13, "N": 17, "O": 42, "Sr": 4}, "structure": {"method": "A learned potential's quench, last relaxed in r²SCAN+rVV10 by our DFT code.", "cubic_cell_side_angstrom": 11.469, "positions_angstrom": {"Hf": [[8.04, 8.65, 0.18], [5.03, 5.85, 7.03], [9.12, 9.02, 3.54], [5.7, 0.2, 10.88], [3.03, 11.32, 8.36], [9.67, 1.51, 11.39], [2.39, 0.7, 0.54], [1.95, 7.39, 8.12], [1.62, 4.27, 7.0], [11.13, 3.16, 4.97], [10.88, 6.57, 6.45], [11.09, 0.18, 2.86], [4.75, 9.46, 1.72], [8.79, 3.2, 2.89], [7.02, 3.07, 0.21], [5.04, 1.34, 3.36], [2.33, 1.47, 5.72], [7.84, 0.15, 2.15], [2.87, 9.25, 10.51], [8.44, 0.7, 5.63], [5.44, 8.95, 8.87], [1.83, 9.07, 2.89]], "La": [[6.01, 6.06, 10.66], [10.35, 6.72, 9.9], [2.31, 6.43, 0.48], [5.49, 10.12, 5.11], [4.04, 3.73, 1.33], [6.63, 3.59, 5.28], [6.48, 6.38, 2.81], [7.8, 7.67, 6.49], [8.78, 3.63, 8.25], [0.25, 3.64, 0.75], [2.64, 5.53, 4.04], [4.49, 3.03, 9.17], [8.43, 10.86, 8.83]], "N": [[0.24, 5.14, 5.3], [2.68, 2.4, 7.56], [7.74, 0.84, 0.0], [0.62, 8.12, 6.96], [6.27, 4.68, 1.12], [3.43, 9.32, 8.36], [6.71, 9.75, 10.28], [5.79, 4.09, 7.37], [9.08, 11.11, 3.86], [1.34, 7.95, 10.1], [5.2, 2.13, 11.3], [3.0, 5.86, 6.86], [4.09, 10.72, 0.27], [5.9, 10.93, 2.6], [9.11, 2.55, 4.94], [1.99, 11.19, 10.06], [9.25, 6.12, 7.6]], "O": [[6.19, 8.19, 1.18], [7.09, 3.91, 9.9], [10.25, 0.26, 9.92], [7.02, 2.06, 2.6], [8.11, 4.89, 3.65], [5.95, 6.16, 5.33], [7.28, 8.7, 4.36], [4.4, 7.93, 10.44], [9.02, 3.39, 0.83], [11.32, 9.64, 3.51], [3.9, 0.58, 4.91], [8.79, 7.65, 2.13], [9.09, 10.46, 6.66], [1.93, 3.31, 5.08], [4.85, 3.29, 3.84], [9.83, 7.72, 5.02], [3.85, 4.94, 10.64], [2.14, 2.5, 11.21], [11.43, 5.86, 0.34], [0.47, 1.13, 4.42], [10.76, 3.68, 2.99], [4.91, 0.4, 9.0], [1.31, 7.21, 2.96], [0.13, 1.02, 0.78], [0.67, 5.65, 8.22], [6.0, 7.1, 8.27], [3.71, 9.25, 3.59], [6.41, 9.57, 7.2], [10.25, 2.99, 10.05], [8.2, 6.81, 10.97], [1.39, 10.83, 1.93], [2.71, 8.68, 1.13], [1.9, 4.56, 2.02], [11.34, 2.96, 7.0], [9.06, 10.07, 1.41], [1.63, 11.43, 6.87], [3.48, 1.44, 2.13], [9.59, 1.33, 2.06], [6.53, 0.88, 5.1], [4.11, 6.19, 2.39], [8.25, 1.48, 7.56], [9.5, 8.94, 10.2]], "Sr": [[0.52, 1.7, 8.99], [10.58, 6.14, 2.91], [11.31, 10.11, 5.99], [11.31, 10.02, 11.18]]}}, "density": {"method": "The volume that VASP's r²SCAN+rVV10 gave after the learned potential's quench.", "known_error": "It was 4% from the measured density (root mean square) in 45 oxide glasses and dense films.", "g_per_cm3": 7.7}, "thermal_conductivity": {"method": "Calculated by the harmonic theory of Allen and Feldman, in r²SCAN+rVV10 without spin, by our plane-wave PAW DFT code. That relaxed the cell's atoms again at its volume, to 0.003 eV/Å, and found its force constants by perturbation theory, at 500 eV and Γ. They were interpolated to 4×4×4 wavevectors, with the long-ranged forces of the Born charges. A mode's diffusivity sums its couplings to the others by the heat flux, and we gave that sum's delta function a Gaussian's standard deviation of 0.93 meV, which is four spacings of the lower half of the modes. The modes have Bose–Einstein statistics, and the structure is frozen at every temperature. Anharmonicity, the long free paths of sound waves, any electrons' heat and a film's interfaces are left out.", "known_error": "It usually reads low, and it failed its check on films. For about 55 bulk oxide glasses at room temperature, it gave a median 0.8 of the measured value, and 0.65 to 1.1 for eight in ten. About a quarter of those were measured as diffusivities, which we multiplied by our own heat capacities. For 19 oxide and nitride films the median was 0.8 too, but that range was 0.5 to 1.6, and it predicted the changes between one laboratory's films no better than assuming none. In–Zn and In–Ga–Zn oxides read 0.45 to 0.75, and no oxide of Hf or Zr could be checked. Other temperatures are nearly unchecked, and the cold values can be much lower still, as Si₃N₄'s was at 100 K.", "at_300_k_w_per_m_k": 0.702, "along_x_y_and_z_at_300_k_w_per_m_k": [0.72, 0.717, 0.671], "by_temperature_w_per_m_k": {"100 K": 0.393, "150 K": 0.514, "200 K": 0.6, "250 K": 0.66, "300 K": 0.702, "400 K": 0.754, "500 K": 0.781, "600 K": 0.798}}, "dielectric_response": {"method": "Perturbation theory in r²SCAN+rVV10 by our DFT code, on a shifted 2×2×2 mesh, with the ions' part from the harmonic modes at Γ. One soft mode can dominate that part in a cell.", "known_error": "These weren't themselves checked against measurements. In 356 oxide cells both constants were a median 2% above those of a method in VASP, whose static constant erred by about 25% against measured oxides. That one was 1.6 to 1.8 times too high for five of nine films with much La or Zr, and only 0.4 to 0.6 of the four highest measured constants, those of Nb₂O₅, SrTa₂O₆, LaLuO₃ and a bismuth borate.", "electronic_dielectric_constant": 4.84, "static_dielectric_constant": 21.0, "mean_born_charges_e": {"Hf": 4.4, "La": 4.16, "N": -3.11, "O": -2.58, "Sr": 2.56}}, "run_times": ["r²SCAN+rVV10 relaxation, perturbation theory with a field and Allen–Feldman sums in our DFT code (98 atoms): 867 s on 16 vCPUs (AMD EPYC)."]}